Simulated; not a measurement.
{"formula": "ZrSnS3", "space_group": "Pnma", "property": "the optical frequencies, with the atoms that move in each", "method": {"name": "lattice dynamics at Γ, starting from the crystal as relaxed in vdW-DF-cx", "program": "VASP 6.6.1", "run_in": "vdW-DF-cx", "as_run": ["VASP calculated the vibrations at Γ from displacements in vdW-DF-cx, for the relaxed crystal."], "in_general": "The harmonic frequencies at the zone centre of the primitive cell are calculated in the ground state's own method and magnetic order, for a metal or an insulator. They leave out the longitudinal shift, anharmonicity and the rest of the zone, so they can't show that a crystal is stable. Against 15 or more crystals' measurements, r²SCAN's and HSE06's highest frequency was typically 2 or 3% off, more if soft. Our DFT code gives the force constants, or VASP the forces on displaced atoms, from which our own scripts take them. The scripts impose the crystal's symmetry and the acoustic sum rule, and find the modes."}, "notes": ["VASP calculated the vibrations at Γ from displacements in vdW-DF-cx, for the relaxed crystal."], "structure": {"cell": {"a": 9.142, "b": 3.703, "c": 13.678}, "sites": [["Zr", "4c", 0.1635, 0.25, 0.0481], ["Sn", "4c", 0.0364, 0.25, 0.6706], ["S", "4c", 0.0112, 0.25, 0.8905], ["S", "4c", 0.1667, 0.25, 0.489], ["S", "4c", 0.2727, 0.25, 0.2181]], "relaxed_in": "vdW-DF-cx", "starting_structure": "a measured one from the Crystallography Open Database"}, "values": {"lowest_optical_vibration_at_Γ_in_cm⁻¹": 32, "highest_vibration_at_Γ_without_the_longitudinal_shift_in_cm⁻¹": 334}, "notes_on_the_results": {"notes": ["Optical vibrations at Γ in cm⁻¹, each with the element that has the largest share of its kinetic energy: 32 (43% Sn), 33 (43% Sn), 43 (89% Sn), 47 (86% Sn), 51 (81% Sn), 52 (82% Sn), 54 (83% Sn), 63 (49% Sn), 63 (69% Sn), 67 (60% Zr), 67 (45% Sn), 69 (48% Sn), 75 (59% Zr), 78 (59% Zr), 81 (80% Zr), 83 (82% Zr), 84 (78% Sn), 113 (45% Sn), 116 (46% Sn), 156 (52% Zr), 158 (61% Zr), 172 (66% S), 174 (69% S), 177 (88% S), 181 (84% S), 192 (89% S), 193 (84% S), 193 (86% S), 200 (88% S), 213 (91% S), 213 (91% S), 215 (90% S), 216 (90% S), 229 (76% S), 231 (78% S), 238 (99% S), 239 (99% S), 242 (87% S), 248 (100% S), 248 (99% S), 251 (82% S), 260 (86% S), 261 (84% S), 266 (95% S), 281 (75% S), 283 (95% S), 287 (75% S), 289 (80% S), 300 (83% S), 303 (58% S), 308 (74% S), 313 (94% S), 317 (98% S), 318 (95% S), 323 (96% S), 329 (75% S), 334 (67% S). In a polar crystal these are the transverse frequencies.", "Each element's frequency in cm⁻¹, if one of its atoms moved in every primitive cell, all in step, with the other atoms held, as a root mean square over sites and directions: Zr 167, Sn 102 and S 238. That leaves out the forces between an atom and its own copies, the nearest 3.7 Å away, so an atom that moved alone could be far faster. The root mean square of all the frequencies at Γ, with the three acoustic ones as zero, is 204 cm⁻¹."]}, "run_times": {"this_calculation": ["VASP, vdW-DF-cx forces in one displaced cell for Γ phonons, 40 runs (20 atoms): from 5.6 min (84 k-points) to 38 min (330 k-points) on 16 vCPUs, summing to 11 h."]}}